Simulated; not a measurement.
{"formula": "FeAl2Se4", "space_group": "I-4", "property": "altermagnetism and spin splitting", "method": {"name": "r²SCAN", "program": "dft", "known_error": "Its classing of a given order agreed with a second analysis for all 137 antiferromagnets in our tests, so it is as sure as the calculated order and structure."}, "notes": ["These values belong to the calculated collinear order, which may well not be the real one, and another order would have others.", "In the calculated order, spins are opposed in half of the Fe–Fe pairs at 5.66 Å and in half at 6.68 Å. The real crystal's pattern can be another.", "The remaining notes are on the crystal's structure and ground state.", "r²SCAN can choose the wrong magnetic order, or give one to a crystal that really has none."], "caution": "The crystal's structure or ground state is in some doubt; see the notes after the results.", "structure": {"cell": {"a": 5.661, "c": 10.698}, "sites": [["Fe", "2a", 0, 0, 0], ["Al", "2b", 0, 0, 0.5], ["Al", "2c", 0, 0.5, 0.25], ["Se", "8g", 0.2414, 0.2479, 0.63]], "relaxed_in": "r²SCAN", "starting_structure": "a calculated one from the Alexandria database"}, "values": {"is_altermagnet": false, "largest_spin_moment_within_a_sphere_μB": 3.37}, "ground_state": {"method": "r²SCAN", "program": "dft", "energy_above_hull_meV_per_atom": 13, "magnetic_order": "antiferromagnetic"}, "notes_on_the_results": {"notes": ["It isn't an altermagnet, since a translation takes one spin's atoms to the other's, which makes the two spins' bands the same at every k-point. None of the orders that were searched is one.", "The remaining notes are on the crystal's structure and ground state.", "Without a U, the gap in r²SCAN of a compound with moments on an open d shell can be several times too narrow."]}}